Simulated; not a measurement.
{"fragment": "F", "formula": "F", "face": "hexagonal MoSi₂(10-11)", "about": "Part of a network of reactions for the thermal atomic layer deposition of MoSi2 on itself. The slab was cut from the crystal at rev-vdW-DF2's lattice (a = 4.612, c = 6.600 Å), and is 6.8 Å thick, with its lowest 45% of atoms held and Si outermost. In rev-vdW-DF2 it had the lowest surface energy, by only 0.7%, of 24 endings of 6 low-index faces that aren't polar, each in its smallest cell, at chemical potentials midway between those of the film's equilibria with its two neighbouring solids. In rev-vdW-DF2's tests of this slab with Cl, CO and an adatom, a finer k-mesh than the energies' moved an energy of adsorption by up to 0.02 eV (1.5%), a wider cell (where the site was the same) by 0.02 eV (1.3%), and more held layers by 0.03 eV (2.0%), where the percentages are of those energies' mean size. The solid MoSi2 of a cycle's reactions is the usual form, against which this one's static energy is +0.028 eV an atom in rev-vdW-DF2. The film is taken to be this form of the crystal, though it may grow in another, or be amorphous.", "method": "Plane-wave PAW DFT. rev-vdW-DF2 made the structures and vibrations, from starts that learned potentials proposed, and r²SCAN+rVV10, optB88-vdW and RPBE are single points on those structures. optB88-vdW is close kin to rev-vdW-DF2, so their agreement shows little, and RPBE has no dispersion, so it binds large fragments too weakly. A star marks what is adsorbed. Each fragment is alone in its cell on a clean face, where a film that grows is crowded and rough. Energies are electronic, with no zero-point energy unless they say so. The slab is Mo18Si42, with its lowest 27 atoms held, in a cell of 1.07 nm² by 22.5 Å, with a dipole correction. Its k-mesh is 2×2 shifted for structures and 3×3 for energies, which are extrapolated from a Gaussian smearing of 0.2 eV. Each energy had a search for lower electronic states. rev-vdW-DF2's also tested for a magnet, and the other methods have spin only where it found one. Free molecules and solids were relaxed in rev-vdW-DF2 too, in cells and meshes of their own, and each method has one cutoff for them and the slab. Atoms count as bonded within 1.22 times the sum of their covalent radii plus 0.1 Å, and hollows of different stacking aren't told apart. Wavenumbers are with the slab held still, so by the reduced mass the stretch of a bond to one of its atoms is too low, by up to about half where that atom is much the lighter.", "search": "The learned potential PET-MAD relaxed 32 starts, which were made by docking it at random sites. Another learned potential relaxed 48 more starts. DFT relaxed 3 of the proposed structures.", "known_errors": ["Against 9 binding energies of H, O and small molecules on Ru, Rh and Ir, derived from measurements, the mean absolute error was 0.33 eV (29% of the mean size) in rev-vdW-DF2, 0.49 (43%) in r²SCAN+rVV10, 0.33 (29%) in optB88-vdW and 0.29 (25%) in RPBE. In rev-vdW-DF2, all of them were too strong. RPBE's error is mostly that of NH₃ and two alkanes, which it binds too weakly or not at all. In rev-vdW-DF2, 7 differences between them of over 0.2 eV (0.61 on average) were 25% off, and 100% had the right sign. So rev-vdW-DF2 missed our pass mark (0.2 eV and 25%, with differences under 50% off and 85% right in sign). Trends between faces are barely tested. No measured case had a halogen, a precursor or a large ligand, or was on Mo or a compound.", "A random 75 early fragments were searched again, about three times as hard and from another seed. In rev-vdW-DF2 that found a state over 0.1 eV lower (3% of a mean formation energy) in 6 of them, by at most 0.8 eV. The larger ones among them had had about 50 to 65 starts on PET-MAD, where later ones have 112."], "adsorption_energy_eV": {"reaction": "F(g) → F*", "unpaired_electrons_in_the_gas": 1, "rev-vdW-DF2": -5.12, "r²SCAN+rVV10": -5.02, "optB88-vdW": -5.12, "RPBE": -4.66, "range": "0.46 eV, 9% of their mean size (0.10 eV without RPBE)", "signs": "agree"}, "formation_energy_eV": {"reaction": "HF(g) → F* + 0.5 H2(g)", "rev-vdW-DF2": -1.23, "r²SCAN+rVV10": -1.35, "optB88-vdW": -1.32, "RPBE": -0.98, "range": "0.37 eV, 30% of their mean size (0.12 eV without RPBE)", "signs": "agree"}, "desorption": {"about": "Whole, by detailed balance with an ideal gas, assuming that every collision sticks with no barrier, on 15 sites a nm². It may react sooner. The adsorbate's atoms vibrate harmonically on a rigid slab, with imaginary modes and those under 50 cm⁻¹ raised to that, which understates the entropy of what is loosely bound.", "°C": [200, 300, 400], "rev-vdW-DF2_zero_point_change_on_adsorbing_eV": 0.05, "free_energy_of_adsorption_at_10_Pa_eV": {"rev-vdW-DF2": [-4.1, -3.89, -3.68], "r²SCAN+rVV10": [-4.0, -3.79, -3.58], "optB88-vdW": [-4.09, -3.89, -3.68], "RPBE": [-3.64, -3.43, -3.22]}, "log10_rate_constant_per_s": {"rev-vdW-DF2": [-39.4, -30.0, -23.4], "r²SCAN+rVV10": [-38.3, -29.1, -22.6], "optB88-vdW": [-39.3, -29.9, -23.3], "RPBE": [-34.5, -25.9, -19.9], "range": [4.9, 4.1, 3.5], "range_without_RPBE": [1.1, 0.9, 0.8]}}, "in_rev-vdW-DF2": {"bonded": "F to 1 Si", "bonds_to_the_slab_Å": {"F1–Si(s)": [1.64]}, "bader_charge_e": -0.88, "work_function_eV": {"clean": 5.07, "with_it": 5.27}, "largest_move_of_a_slab_atom_Å": 0.17, "wavenumbers_cm-1": "116 161 592", "poses_and_their_eV_above_it_on_the_structures_mesh": [["F to 1 Si", 0.0], ["F to 1 Mo and 1 Si", 0.04]], "structure_Å": "F1 0.00 0.00 1.12; Si(s) -0.39 -0.29 -0.45"}, "run_times": ["a search for a fragment's poses with the learned potential PET-MAD (61 atoms): 83 s on 16 vCPUs (Intel Xeon).", "relaxations with a learned potential, and not DFT (61 atoms): 5 s on one shared H100.", "rev-vdW-DF2 relaxation of a slab, 4 runs (60 to 61 atoms): 35 to 46 s each on 16 vCPUs (AMD EPYC, Intel Xeon).", "rev-vdW-DF2 single point on a slab, with a search for lower electronic states, 3 runs (60 to 61 atoms): 17 to 238 s each on 16 vCPUs (AMD EPYC, Intel Xeon).", "r²SCAN+rVV10 single point on a slab, with a search for lower electronic states, 2 runs (60 to 61 atoms): 61 to 109 s each on 16 vCPUs (AMD EPYC, Intel Xeon).", "optB88-vdW single point on a slab, with a search for lower electronic states, 2 runs (60 to 61 atoms): 77 to 101 s each on 16 vCPUs (Intel Xeon).", "RPBE single point on a slab, with a search for lower electronic states, 2 runs (60 to 61 atoms): 34 to 54 s each on 16 vCPUs (Intel Xeon).", "rev-vdW-DF2 force constants of an adsorbate by finite differences in the DFT code (61 atoms): 84 s on 16 vCPUs (Intel Xeon)."]}